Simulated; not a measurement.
{"formula": "Ce6CrSi2S14", "space_group": "P1", "property": "relaxed structure and formation energy", "method": {"name": "r²SCAN", "program": "dft", "known_error": "On compounds other than oxides and halides in our tests, it missed measured formation enthalpies by 0.06 eV per atom and volumes by 1.6% on average. Its competing phases and elements may have used any of our builds. Put on one zero, their energies agreed within 0.13 meV per atom in nine of ten, but about one magnetic run in fifty ended in another state."}, "notes": ["A learned potential took the relaxation's first steps, and DFT finished it. No distortion of lower symmetry was looked for, except any that an order of spins or orbitals brings, so the crystal may be unstable against one.", "The hull is built from a list of measured and predicted phases of these elements, in the same method. Most of those were relaxed by a learned potential and then loosely by DFT, which in a few left the potential's cell as it was.", "In our tests the cohesive energies of 22 transition metals missed by 0.4 eV per atom on average, and a compound carries its elements' errors in proportion.", "A label such as Ce1 counts that element's sites, in the structure's order.", "r²SCAN leaves the 4f electron of trivalent Ce at the Fermi level, which can make an insulator a metal. A partly filled 4f shell has several states in r²SCAN, and a calculation can end in one that is up to 0.1 eV per atom above the lowest.", "Beside the open 4f shell of trivalent Ce, Eu or Yb, the gap in r²SCAN usually opens at the 4f levels, and was 4 to 8 times too narrow in our tests on five oxides.", "r²SCAN can choose the wrong magnetic order, or give one to a crystal that really has none.", "The moment on Ce is the spin alone, without the orbital moment, which opposes the spin and is usually larger."], "caution": "Some of these results are doubtful; see the notes after them.", "structure": {"cell": {"a": 5.757, "b": 10.175, "c": 10.282, "alpha": 119.43, "beta": 90.31, "gamma": 90.04}, "sites": [["Ce", "1a", 0, 0, 0], ["Ce", "1a", 0.0007, 0.5222, 0.1062], ["Ce", "1a", 0.0035, 0.4084, 0.5124], ["Ce", "1a", 0.5038, 0.876, 0.2346], ["Ce", "1a", 0.5061, 0.2876, 0.7477], ["Ce", "1a", 0.5084, 0.7658, 0.6432], ["Cr", "1a", 0.2387, 0.643, 0.8723], ["Si", "1a", 0.0933, 0.9753, 0.5419], ["Si", "1a", 0.5854, 0.3122, 0.2059], ["S", "1a", 0.0071, 0.7224, 0.7185], ["S", "1a", 0.009, 0.4084, 0.793], ["S", "1a", 0.2213, 0.3098, 0.2044], ["S", "1a", 0.231, 0.7552, 0.402], ["S", "1a", 0.2315, 0.1195, 0.4653], ["S", "1a", 0.233, 0.0531, 0.7602], ["S", "1a", 0.4696, 0.5614, 0.0256], ["S", "1a", 0.4696, 0.8782, 0.9576], ["S", "1a", 0.4858, 0.4778, 0.6196], ["S", "1a", 0.7241, 0.2354, 0.9879], ["S", "1a", 0.7253, 0.1657, 0.2795], ["S", "1a", 0.7261, 0.5322, 0.3468], ["S", "1a", 0.7288, 0.9776, 0.5439], ["S", "1a", 0.9912, 0.8109, 0.1282]], "relaxed_in": "r²SCAN", "before_relaxation": {"source": "a guess, made by putting other elements into another crystal's structure, and relaxing or resizing it with learned potentials", "space_group": "P3", "cell": {"a": 10.266, "c": 5.725}, "sites": [["Ce", "3d", 0.1219, 0.3567, 0], ["Ce", "3d", 0.3559, 0.2333, 0.4968], ["Cr", "1a", 0, 0, 0.7602], ["Si", "1b", "1/3", "2/3", 0.416], ["Si", "1c", "2/3", "1/3", 0.9109], ["S", "1b", "1/3", "2/3", 0.7807], ["S", "1c", "2/3", "1/3", 0.2762], ["S", "3d", 0.0824, 0.2399, 0.5228], ["S", "3d", 0.1146, 0.5918, 0.2756], ["S", "3d", 0.2394, 0.1592, 0.997], ["S", "3d", 0.5243, 0.1143, 0.7717]]}}, "values": {"formation_energy_eV_per_atom": -1.912, "energy_above_hull_meV_per_atom": 0, "cohesive_energy_eV_per_atom": 5.3, "band_gap_eV": 0.42, "gap_is_direct": false, "least_direct_gap_eV": 0.44, "density_g_per_cm3": 4.42, "volume_Å3_per_atom": 22.81, "magnetic_order": "ferromagnetic", "kind_of_order_is_decided_in_this_method": false, "net_moment_μB_per_formula_unit": 10.0, "dimensions_of_bonding": 3, "is_polar": true, "nearest_neighbours_Å": {"Si–S": 2.1, "Cr–S": 2.48, "Ce–S": 2.82}, "neighbours": {"Ce1 and Ce2": "8 S at 2.82 to 3.24 Å and 1 Cr at 3.48 to 3.49 Å", "Ce3, Ce4, Ce5 and Ce6": "8 S at 2.82 to 3.14 Å", "Cr": "6 S at 2.48 to 2.74 Å and 6 Ce at 3.48 to 3.62 Å [CrS₆ octahedron, uneven bonds, angles 84 to 95°]", "Si1 and Si2": "4 S at 2.10 to 2.14 Å [SiS₄ tetrahedron, angles 106 to 113°]", "S1, S2, S7, S8, S9 and S14": "1 Cr at 2.48 to 2.74 Å and 4 Ce at 2.82 to 3.24 Å", "S3, S4, S5, S6, S10, S11, S12 and S13": "1 Si at 2.10 to 2.14 Å and 3 Ce at 2.90 to 3.10 Å"}, "shortest_distances_of_other_pairs_Å": {"Ce–Si": 3.67}, "lowest_mixture_of_other_formulas": [{"formula": "Ce2SiS5", "space_group": "P2_1/c", "share_of_atoms": 0.632, "formation_energy_eV_per_atom": -1.84, "structure_is_from": "the Materials Project"}, {"formula": "Ce2S3", "space_group": "Pnma", "share_of_atoms": 0.257, "formation_energy_eV_per_atom": -2.422, "structure_is_from": "the Materials Project"}, {"formula": "Cr2S3", "space_group": "R-3", "share_of_atoms": 0.099, "formation_energy_eV_per_atom": -1.044, "structure_is_from": "the Materials Project"}, {"formula": "CrSi2", "space_group": "I4/mmm", "share_of_atoms": 0.012, "formation_energy_eV_per_atom": -0.267, "structure_is_from": "the Materials Project"}], "energy_above_that_mixture_meV_per_atom": -20}, "notes_on_the_results": {"notes": ["The crystal's relaxation began in space group P3 with 23 atoms in the primitive cell, and didn't keep that symmetry.", "Through its 8 S, each Ce shares faces with 2 Ce and 1 Cr, edges with 4 Ce and 1 Si, and corners with 6 Ce, 1 Cr and 2 Si. Through its 6 S, Cr shares faces with 6 Ce, and corners with 6 Ce. Through its 4 S, each Si shares edges with 3 Ce, and corners with 6 Ce.", "The formation energy is relative to fcc Ce, antiferromagnetic bcc Cr, diamond Si and orthorhombic S₈.", "The CrSi₂ in the mixture lies 21 meV per atom below a measured form, which is in space group P6_422 (COD 1532201).", "No other structure of this formula was found to lie lower.", "The magnetic order is undecided, since an order that lay near or below parallel spins in rougher runs has no final run on this structure.", "The band gap is indirect, from the zone-boundary point k = (0, 0.5, 0) to the zone-boundary point k = (0.5, 0.5, −0.5). Both edges of the gap belong to the majority spin. The least direct gap within one spin lies at the zone-boundary point k = (0, 0.5, 0). Here k is in the reciprocal axes of the conventional cell."]}, "run_times": {"relaxation_and_ground_state": ["The learned potential PET-OMat, first guess at the structure, which DFT may not use (23 atoms): 11 s on 4 vCPUs (Intel Xeon).", "r²SCAN single point (23 atoms, 24 k-points, spin-polarised): 13 min on 4 vCPUs (AMD EPYC).", "r²SCAN single point, 11 runs (spin-polarised): from 1.9 min (23 atoms, 72 k-points, light settings) to 53 min (23 atoms, 288 k-points) on 16 vCPUs, summing to 2.1 h.", "r²SCAN relaxation, with its SCF unconverged (23 atoms, 112 k-points, spin-polarised): 5.2 min on 16 vCPUs (AMD EPYC).", "r²SCAN relaxation (23 atoms, 112 k-points, spin-polarised, 9 steps): 29 min on 32 vCPUs (Intel Xeon).", "r²SCAN single point, 35 runs (spin-polarised): from 60 s (23 atoms, 72 k-points, light settings) to 23 min (23 atoms, 288 k-points) on 16 vCPUs, summing to 2.5 h.", "r²SCAN relaxation, 8 runs (spin-polarised): from 3.8 min (46 atoms, 3×3×3 k-mesh, 5 steps) to 14 min (23 atoms, 112 k-points, 8 steps) on 16 vCPUs, summing to 71 min.", "r²SCAN single point with band energies, 3 runs (23 atoms, 288 k-points, spin-polarised): from 6.8 min (bands at 170 k-points) to 25 min (bands at 15 k-points) on 16 vCPUs, summing to 40 min.", "Together these used 121 vCPU-hours."]}}